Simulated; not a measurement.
{"formula": "Mo2S3", "space_group": "P2_1/m", "property": "relaxed structure and ground state", "method": {"name": "PBE+U (U = 4.38 eV on Mo)", "program": "dft", "in_general": "The crystal is relaxed with density functional theory in a plane-wave PAW code, using PBE+U, with spin. That is PBE, a GGA functional, with Dudarev's U of 2.4 eV on V, 2.8 eV on Cr, 3.9 eV on Mn, 3.5 eV on Fe, 3.32 eV on Co, 6.2 eV on Ni, 4.38 eV on Mo and 6.2 eV on W. DFT starts from a learned potential's guess (PET-MAD or PET-OMat) where that lies near the starting structure, and from the starting structure too where the guess goes far. A few collinear magnetic orders are tried wherever a moment survives, and the relaxation keeps the starting symmetry unless such an order, or an order of the orbitals, lowers it. All this is at 0 K, for perfectly ordered crystals, without zero-point energy, spin–orbit coupling or long-range dispersion forces. Each U acts on the metal's d orbitals, made orthogonal to its neighbours' orbitals. The values are those that Wang et al. use (2021, Sci. Rep. 11, 15496), but we refitted V's, Cr's and Fe's to measured enthalpies, since theirs act on other orbitals and are too strong on these. With a U the d electrons can settle in several states. So where a magnetic ion's electrons have a choice of orbitals, or a magnet has little or no gap, the DFT code searches for the lowest state within the cell. Where its orbitals have less symmetry than the crystal, the atoms are free to follow.", "caveats": ["The U was chosen for oxides and halides. In our tests with r²SCAN and its own U on 17 magnetic insulators of Cr to Ni with S, Se or Te, the gaps missed the measured ones by 0.6 eV on average with that U, and by 0.7 without. Those of Cr and Mn stayed too narrow, and those of FePS₃, La₂Co₂O₃Se₂ and NiS₂ became about 1 eV too wide. It also gave gaps of about 1.5 eV to NiS, which is probably a metal (Panda et al., arXiv:1311.7443), and to FeS as it relaxed from NiS's structure, though its real form has 0.04 (quoted by Ricci and Bousquet, arXiv:1511.01327)."]}, "notes": ["The U was chosen for oxides and halides. In our tests with r²SCAN and its own U on 17 magnetic insulators of Cr to Ni with S, Se or Te, the gaps missed the measured ones by 0.6 eV on average with that U, and by 0.7 without. Those of Cr and Mn stayed too narrow, and those of FePS₃, La₂Co₂O₃Se₂ and NiS₂ became about 1 eV too wide. It also gave gaps of about 1.5 eV to NiS, which is probably a metal (Panda et al., arXiv:1311.7443), and to FeS as it relaxed from NiS's structure, though its real form has 0.04 (quoted by Ricci and Bousquet, arXiv:1511.01327)."], "structure": {"cell": {"a": 6.483, "b": 3.602, "c": 9.252, "beta": 103.07}, "sites": [["Mo", "2e", 0.1365, 0.25, 0.1597], ["Mo", "2e", 0.2673, 0.25, 0.5124], ["S", "2e", 0.5156, 0.25, 0.3377], ["S", "2e", 0.773, 0.25, 0.0002], ["S", "2e", 0.9644, 0.25, 0.6538]], "relaxed_in": "PBE+U (U = 4.38 eV on Mo)", "starting_structure": "a measured one from the Crystallography Open Database", "before_relaxation": {"space_group": "P2_1/m", "cell": {"a": 6.092, "b": 3.208, "c": 8.634, "beta": 102.43}, "sites": [["Mo", "2e", 0.108, 0.25, 0.132], ["Mo", "2e", 0.31, 0.25, 0.509], ["S", "2e", 0.505, 0.25, 0.303], ["S", "2e", 0.729, 0.25, 0.016], ["S", "2e", 0.963, 0.25, 0.661]]}}, "values": {"volume_Å3_per_atom": 21.04, "density_g_per_cm3": 4.55, "band_gap_eV": 1.65, "least_direct_gap_eV": 1.73, "magnetic_order": "antiferromagnetic", "net_spin_moment_μB_per_formula_unit": 0.0, "largest_atomic_spin_moment_μB": 2.13}, "measured": ["Measured at an unlisted temperature: a = 6.092 Å, b = 3.208 Å, c = 8.634 Å and β = 102.43° (Journal of Solid State Chemistry 2, 188, 1970; COD 1527605). The relaxed volume is 27.7% larger. In the measured cell, the relaxed fractional coordinates put the farthest atom 0.33 Å from its measured place. One Mo atom's 2 nearest Mo in the measured crystal lie at a mean of 2.85 Å, and in the relaxed one the same atoms lie at a mean of 3.57 Å. One Mo atom's 6 nearest S in the measured crystal lie at a mean of 2.44 Å, and in the relaxed one the same atoms lie at a mean of 2.57 Å. Either the calculation or the measurement may be at fault, since published coordinates are often much less sure than the cell."], "notes_on_the_results": {"notes": ["Relaxed Mo₂S₃: space group P2_1/m, 10 atoms in the primitive cell, 21.04 Å³ per atom, 4.55 g/cm³", "Neighbours: Mo1 has 6 S (3 at 2.48, 1 at 2.63 and 2 at 2.68 Å) and 1 Mo at 3.18 Å [MoS₆ octahedron, angles 85 to 93°]. Mo2 has 6 S at 2.50 to 2.61 Å and 1 Mo at 3.18 Å [MoS₆ octahedron, angles 84 to 97°]. S1 has 4 Mo (2 at 2.50, 1 at 2.53 and 1 at 2.63 Å). S2 has 3 Mo at 2.48 Å. S3 has 5 Mo (1 at 2.59, 2 at 2.61 and 2 at 2.68 Å).", "Formation energy: not given, since in PBE+U it is measured from an energy of Mo fitted to oxides and halides, which may not hold here. In our tests in r²SCAN+U such fitted energies put FeS₂, MoS₂, VN, WC and NiAl 0.3 to 0.6 eV per atom above their measured enthalpies.", "Energy above competing phases: not given, for the same reason.", "Magnetism: antiferromagnetic, with no net moment. Spins are opposed in all of the Mo1–Mo2 pairs at 3.18 Å and in half of the Mo2–Mo2 pairs at 3.57 Å. The moments within atomic spheres, whose radii are about 0.4 of each atom's shortest bond and so grow with it, are Mo1 ±2.10, Mo2 ±2.13 μB.", "This is the lowest state found from 38 collinear starts. On one structure close to the final one, rougher runs with fewer k-points give the states these energies in meV per Mo, by the share of pairs that are opposed: all of Mo1–Mo2 at 3.34 Å, all of Mo2–Mo2 at 3.49 Å, all of Mo1–Mo1 at 3.49 Å, all of Mo2–Mo2 at 3.84 Å, none of Mo1–Mo2 at 4.66 Å and all at 4.97 Å, −75; all of Mo1–Mo2 at 3.34 Å, all of Mo2–Mo2 at 3.49 Å, all of Mo1–Mo1 at 3.49 Å, none of Mo2–Mo2 at 3.84 Å, none of Mo1–Mo2 at 4.66 Å and all at 4.97 Å, −67; this order (all of Mo1–Mo2 at 3.34 Å, half of Mo2–Mo2 at 3.49 Å, half of Mo1–Mo1 at 3.49 Å, half of Mo2–Mo2 at 3.84 Å, half of Mo1–Mo2 at 4.66 Å and none at 4.97 Å), −53; parallel, 0. With each relaxed and with the full k-points, this state lies 60 meV per Mo below parallel spins. The order that is lowest in the list was relaxed too, and ended clearly higher. The list leaves out further states, from −43 up.", "This order strains the crystal by up to 0.4% and shifts atoms by up to 0.05 Å, which is averaged out in the structure above.", "Occupations of the d shells' natural orbitals, out of 1 for each spin, with U = 4.38 eV on Mo: Mo1, majority 0.98, 0.97, 0.96, 0.47, 0.45 and minority 0.34, 0.33, 0.11, 0.08 × 2; Mo2, majority 0.98 × 2, 0.97, 0.47, 0.45 and minority 0.33, 0.32, 0.11, 0.09, 0.08.", "Band gap (PBE+U): 1.65 eV, indirect. The least direct gap is 1.73 eV. That is in the zone of the magnetic cell, which is twice as large as the crystal's primitive cell and folds its bands."], "on_the_method": {"caveats": ["Formation energy: not given, since in PBE+U it is measured from an energy of Mo fitted to oxides and halides, which may not hold here. In our tests in r²SCAN+U such fitted energies put FeS₂, MoS₂, VN, WC and NiAl 0.3 to 0.6 eV per atom above their measured enthalpies."]}}, "run_times": {"this_calculation": ["PBE+U single point, 51 runs: from 5 s (10 atoms, 30 k-points, light settings) to 51 s (10 atoms, 168 k-points, spin-polarised) on 4 vCPUs (AMD EPYC), summing to 17 min.", "PBE+U single point, 5 runs (20 atoms, spin-polarised): from 6 s (80 k-points, light settings) to 26 s (96 k-points) on 16 vCPUs, summing to 57 s.", "PBE+U search for the lowest filling of the orbitals (10 atoms, 18 k-points, spin-polarised, light settings): 1.7 min on 4 vCPUs (AMD EPYC).", "PBE+U relaxation, 6 runs (spin-polarised): from 6 s (10 atoms, 96 k-points, 2 steps) to 1.8 min (10 atoms, 240 k-points, 18 steps) on 16 vCPUs, summing to 2.9 min.", "PBE+U relaxation, 3 runs (10 atoms, 48 k-points, spin-polarised): from 17 s (6 steps) to 31 s (4 steps) on 4 vCPUs (AMD EPYC), summing to 70 s.", "PBE+U single point, 3 runs (spin-polarised): from 56 s (20 atoms, 18 k-points, light settings) to 97 s (10 atoms, 168 k-points) on 4 vCPUs (AMD EPYC), summing to 3.6 min.", "PBE+U relaxation (10 atoms, 48 k-points, spin-polarised, 7 steps): 2.1 min on 4 vCPUs (AMD EPYC).", "PBE+U single point with band energies, 3 runs (20 atoms, 96 k-points, spin-polarised): from 13 s (bands at 15 k-points) to 53 s (bands at 90 k-points) on 16 vCPUs, summing to 1.7 min.", "Together these used 3.2 vCPU-hours."]}}